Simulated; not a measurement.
{"formula": "SrAl2O4", "space_group": "P6_122", "property": "large polarons", "method": {"name": "r²SCAN, by Fröhlich's model and Feynman's solution of it, from the band masses, the Born charges and the vibrations at Γ", "program": "dft", "known_error": "In our tests on six simple semiconductors and halides, the electrons' coupling lay within 20% of the value that follows from measurements in five (listed by Devreese, arXiv:cond-mat/0004497) and was half of it in CuCl (whose measured phonon we took from memory), and holes, edges of d or f bands and compounds of Pb, Bi or Po weren't tested."}, "notes": ["Masses are in electron masses, at the polar phonons' energy from each band edge, and α is the Fröhlich coupling. The model leaves out short-range forces, which can trap a carrier whatever its α.", "The remaining notes are on the crystal's structure and ground state.", "The gap in r²SCAN is typically 20 to 30% too narrow, by our tests."], "caution": "Some of these results are doubtful; see the notes after them.", "structure": {"cell": {"a": 5.131, "c": 25.206}, "sites": [["Sr", "6b", -0.0018, -0.0036, 0.25], ["Al", "12c", 0.2931, 0.6427, 0.6487], ["O", "6a", 0.6616, 0, 0], ["O", "6b", 0.4201, 0.8402, 0.25], ["O", "12c", 0.0096, 0.3692, 0.1837]], "relaxed_in": "r²SCAN", "starting_structure": "a calculated one from the Alexandria database"}, "values": {"electron_frohlich_coupling": null, "electron_polaron_binding_meV": null, "electron_polaron_mass_m_e": null, "hole_frohlich_coupling": null, "hole_polaron_binding_meV": null, "hole_polaron_mass_m_e": null, "mean_longitudinal_polar_phonon_meV": null}, "ground_state": {"method": "r²SCAN", "program": "dft", "energy_above_hull_meV_per_atom": 11, "magnetic_order": "none"}, "notes_on_the_results": {"notes": ["A vibration at Γ is imaginary, at 59i cm⁻¹, so the crystal would distort. That vibration's kinetic energy is 76% O and 19% Sr.", "ε∞ is 2.76. What follows is for the undistorted crystal, and leaves out any vibration that stays imaginary with the long wave's own field. By the others, 1/ε∞ − 1/ε₀, as a mean over directions, is 0.289. The longitudinal polar modes that screen most lie between 5 and 116 meV. One mean stands for them only roughly. Of all this, only ε∞ counts as a value.", "Electrons, at Γ: the conductivity mass is 0.44, and α uses ⟨√m⟩² = 0.44. Summed over the polar modes, α is 4.33, and with a mean phonon of 36 meV the length √(ħ/2mω) is 15.5 Å. The polaron is bound by 165 meV, and its mass is 1.3. None of these numbers for the electrons counts as a value, since the crystal would distort.", "Holes, at Γ: the conductivity mass is 0.30, and α uses ⟨√m⟩² = 2.6. Summed over the polar modes, α is 10.46, and with a mean phonon of 36 meV the length √(ħ/2mω) is 6.3 Å. The polaron is bound by 522 meV, and its mass is 3.3. With the band's anisotropy, the coupling is taken to add to the polaron's mass as α = 6.65 would in a round band. By direction and band, the masses run from about 1.8 to 14 or more, so one mass stands for them only roughly. The polaron's binding and mass are unsure, since so strongly coupled a carrier may well trap itself and hop, which a large polaron's model doesn't describe. None of these numbers for the holes counts as a value, since the crystal would distort, and since in some directions their band turns back short of the energy at which its mass is fitted, which can make the conductivity mass several times too light, and since in r²SCAN another valley at M, or a flat stretch of the band, lies within 0.05 eV of their edge, and the model leaves that out.", "The remaining notes are on the crystal's structure and ground state.", "The crystal lies 11 meV per atom above another structure of this formula, a measured one (COD 2002284) in space group P2_1."]}, "run_times": {"this_property": ["r²SCAN DFPT Γ-point phonons, permittivity and Born charges with their ground state (42 atoms, 25 k-points, further k-points of its own for the field's response): 81 s on 16 vCPUs (AMD EPYC).", "r²SCAN single point with band energies, 4 runs (42 atoms, 25 k-points): from 7 s (bands at 8 k-points) to 16 s (bands at 42 k-points) on 16 vCPUs (AMD EPYC), summing to 43 s.", "Together these used 33 vCPU-minutes."]}}